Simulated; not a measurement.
{"formula": "Ca5As3H", "space_group": "P6_3/mcm", "property": "relaxed structure and formation energy", "method": {"name": "r²SCAN", "program": "dft", "known_error": "On compounds other than oxides and halides in our tests, it missed measured formation enthalpies by 0.06 eV per atom and volumes by 1.6% on average. Its competing phases and elements may have used any of our builds. Put on one zero, their energies agreed within 0.13 meV per atom in nine of ten, but about one magnetic run in fifty ended in another state."}, "notes": ["A learned potential took the relaxation's first steps, and DFT finished it. No distortion of lower symmetry was looked for, except any that an order of spins or orbitals brings, so the crystal may be unstable against one.", "The hull is built from a list of measured and predicted phases of these elements, in the same method. Most of those were relaxed by a learned potential and then loosely by DFT, which in a few left the potential's cell as it was.", "A label such as Ca1 counts that element's sites, in the structure's order.", "The formation energy is relative to fcc Ca, black As (not its usual form) and H₂ molecules.", "Our list of phases has no other structure of this formula, so none was compared."], "structure": {"cell": {"a": 8.441, "c": 6.655}, "sites": [["Ca", "4d", "1/3", "2/3", 0], ["Ca", "6g", 0.2476, 0, 0.25], ["As", "6g", 0.6094, 0, 0.25], ["H", "2b", 0, 0, 0]], "relaxed_in": "r²SCAN", "before_relaxation": {"source": "a calculated one from the Open Quantum Materials Database", "space_group": "P6_3/mcm", "cell": {"a": 8.477, "c": 6.648}, "sites": [["Ca", "4d", "1/3", "2/3", 0], ["Ca", "6g", 0.2472, 0, 0.25], ["As", "6g", 0.6087, 0, 0.25], ["H", "2b", 0, 0, 0]]}}, "values": {"formation_energy_eV_per_atom": -1.294, "energy_above_hull_meV_per_atom": 0, "cohesive_energy_eV_per_atom": 3.67, "band_gap_eV": 0.83, "gap_is_direct": false, "least_direct_gap_eV": 0.96, "density_g_per_cm3": 3.45, "volume_Å3_per_atom": 22.81, "magnetic_order": "none", "dimensions_of_bonding": 3, "is_polar": false, "nearest_neighbours_Å": {"Ca–H": 2.67, "Ca–As": 2.89}, "neighbours": {"Ca1": "6 As at 3.09 Å [CaAs₆ octahedron, angles 76 to 98°]", "Ca2": "2 H at 2.67 Å and 5 As (2 at 2.89, 1 at 3.05 and 2 at 3.54 Å) [distorted CaH₂As₅ pentagonal bipyramid]", "As": "9 Ca (7 at 2.89 to 3.09 and 2 at 3.54 Å)", "H": "6 Ca at 2.67 Å"}, "shortest_distances_of_other_pairs_Å": {"Ca–Ca": 3.33}, "lowest_mixture_of_other_formulas": [{"formula": "Ca3As2", "space_group": "Pnma", "share_of_atoms": 0.556, "formation_energy_eV_per_atom": -1.376, "structure_is_from": "our own calculations"}, {"formula": "Ca2AsH", "space_group": "Cmcm", "share_of_atoms": 0.444, "formation_energy_eV_per_atom": -1.141, "structure_is_by_analogy": true}], "energy_above_that_mixture_meV_per_atom": -23}, "notes_on_the_results": {"notes": ["Through its 6 As, Ca1 shares faces with 8 Ca, edges with 3 Ca, and corners with 18 Ca (Ca–As–Ca 127 to 145°). Through its 5 As and 2 H, Ca2 shares faces with 10 Ca, edges with 2 Ca, and corners with 16 Ca.", "The relaxed crystal is itself among the listed phases, one built by analogy with a form of Ca₅P₃H.", "No moments survive from a start with parallel spins.", "The band gap is indirect, from Γ to a point near k = (0.29, 0.29, 0). The least direct gap lies at Γ. Here k is in the reciprocal axes of the conventional cell.", "At its size, the gap in r²SCAN is typically 20 to 40% too narrow, by our tests, and can be under half the real one."]}, "run_times": {"relaxation_and_ground_state": ["The learned potential PET-MAD, first guess at the structure, which DFT may not use (18 atoms): 11 s on 4 vCPUs (AMD EPYC).", "r²SCAN single point (18 atoms, 36 k-points, spin-polarised): 58 s on 4 vCPUs (Intel Xeon).", "r²SCAN relaxation, 2 runs (18 atoms): 6 s (80 k-points, 5 steps) and 16 s (150 k-points, 2 steps) on 16 vCPUs.", "r²SCAN single point with band energies (18 atoms, 80 k-points, bands at 61 k-points): 9 s on 16 vCPUs (AMD EPYC).", "r²SCAN single point with band energies (18 atoms, 80 k-points, bands at 11 k-points): 35 s on 4 vCPUs (Intel Xeon).", "Together these used 15 vCPU-minutes."]}}